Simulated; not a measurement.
{"formula": "YScPd4Zn2", "space_group": "R-3m", "property": "relaxed structure and formation energy", "method": {"name": "r²SCAN", "program": "dft", "known_error": "On alloys and other crystals with few anions or none in our tests, it missed measured formation enthalpies by 0.05 eV per atom and volumes by 1.5% on average. Its competing phases and elements may have used any of our builds. Put on one zero, their energies agreed within 0.13 meV per atom in nine of ten, but about one magnetic run in fifty ended in another state."}, "notes": ["A learned potential took the relaxation's first steps, and DFT finished it. No distortion of lower symmetry was looked for, except any that an order of spins or orbitals brings, so the crystal may be unstable against one.", "The hull is built from a list of measured and predicted phases of these elements, in the same method. Most of those were relaxed by a learned potential and then loosely by DFT, which in a few left the potential's cell as it was.", "In our tests the cohesive energies of 22 transition metals missed by 0.4 eV per atom on average, and a compound carries its elements' errors in proportion.", "The states at the Fermi level are averaged over about 0.1 eV.", "A label such as Pd1 counts that element's sites, in the structure's order.", "Our list of phases has no other structure of this formula, so none was compared."], "structure": {"cell": {"a": 4.433, "c": 24.007}, "sites": [["Y", "3a", 0, 0, 0], ["Sc", "3b", 0, 0, 0.5], ["Pd", "6c", 0, 0, 0.1248], ["Pd", "6c", 0, 0, 0.391], ["Zn", "6c", 0, 0, 0.2443]], "relaxed_in": "r²SCAN", "before_relaxation": {"source": "a calculated one from the Alexandria database", "space_group": "R-3m", "cell": {"a": 4.523, "c": 23.447}, "sites": [["Y", "3a", 0, 0, 0], ["Sc", "3b", 0, 0, 0.5], ["Pd", "6c", 0, 0, 0.1266], ["Pd", "6c", 0, 0, 0.386], ["Zn", "6c", 0, 0, 0.2461]]}}, "values": {"formation_energy_eV_per_atom": -0.763, "energy_above_hull_meV_per_atom": 56, "cohesive_energy_eV_per_atom": 4.2, "band_gap_eV": 0.0, "states_at_fermi_level_per_eV_per_atom": 0.51, "unenhanced_sommerfeld_coefficient_mJ_per_K2_per_mol_of_atoms": 1.21, "density_g_per_cm3": 8.42, "volume_Å3_per_atom": 17.02, "magnetic_order": "none", "dimensions_of_bonding": 3, "is_polar": false, "nearest_neighbours_Å": {"Sc–Pd": 2.62, "Pd–Zn": 2.67, "Y–Pd": 2.91}, "neighbours": {"Y": "8 Pd (6 at 2.91 and 2 at 3.00 Å) and 6 Zn at 3.33 Å", "Sc": "8 Pd (2 at 2.62 and 6 at 2.75 Å) and 6 Zn at 3.17 Å", "Pd1": "4 Zn (3 at 2.70 and 1 at 2.87 Å), 3 Sc at 2.75 Å, 1 Y at 3.00 Å and 3 Pd at 3.02 Å", "Pd2": "1 Sc at 2.62 Å, 3 Zn at 2.67 Å, 3 Y at 2.91 Å and 3 Pd at 3.02 Å", "Zn": "7 Pd (3 at 2.67, 3 at 2.70 and 1 at 2.87 Å), 3 Sc at 3.17 Å and 3 Y at 3.33 Å"}, "lowest_mixture_of_other_formulas": [{"formula": "Sc2Pd5Zn", "space_group": "Pbam", "share_of_atoms": 0.5, "formation_energy_eV_per_atom": -0.894, "structure_is_by_analogy": true}, {"formula": "YPdZn", "space_group": "Pnma", "share_of_atoms": 0.188, "formation_energy_eV_per_atom": -0.771, "structure_is_from": "the Materials Project"}, {"formula": "YPd2Zn3", "space_group": "P6/mmm", "share_of_atoms": 0.188, "formation_energy_eV_per_atom": -0.668, "structure_is_by_analogy": true}, {"formula": "YPd2Zn", "space_group": "P6_3/mmc", "share_of_atoms": 0.125, "formation_energy_eV_per_atom": -0.82, "structure_is_by_analogy": true}], "energy_above_that_mixture_meV_per_atom": 56}, "notes_on_the_results": {"notes": ["The formation energy is relative to hcp Y (ferromagnetic in r²SCAN, unlike the real metal; the moments lower that metal by about 40 meV per Y atom), hcp Sc (ferromagnetic in r²SCAN, unlike the real metal; the moments lower that metal by about 40 meV per Sc atom), fcc Pd (ferromagnetic in r²SCAN, unlike the real metal; the moments lower that metal by about 10 meV per Pd atom) and hcp Zn.", "No lower state came from starting with parallel spins."]}, "run_times": {"relaxation_and_ground_state": ["The learned potential PET-MAD, first guess at the structure, which DFT may not use (8 atoms): 10 s on 4 vCPUs (AMD EPYC).", "r²SCAN single point, 5 runs (8 atoms): from 4 s (256 k-points, light settings) to 11 s (256 k-points, spin-polarised, light settings) on 4 vCPUs (AMD EPYC), summing to 38 s.", "r²SCAN relaxation, 2 runs (8 atoms, 5 steps): 7 s (338 k-points) and 10 s (722 k-points) on 16 vCPUs.", "r²SCAN single point with band energies (8 atoms, 392 k-points, bands at 180 k-points): 8 s on 16 vCPUs (AMD EPYC).", "Together these used 9.9 vCPU-minutes."]}}